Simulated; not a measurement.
{"formula": "ScCu2AgGa2", "space_group": "P-3m1", "property": "relaxed structure and formation energy", "method": {"name": "r²SCAN", "program": "dft", "known_error": "On alloys and other crystals with few anions or none in our tests, it missed measured formation enthalpies by 0.05 eV per atom and volumes by 1.5% on average. Its competing phases and elements may have used any of our builds. Put on one zero, their energies agreed within 0.13 meV per atom in nine of ten, but about one magnetic run in fifty ended in another state."}, "notes": ["A learned potential took the relaxation's first steps, and DFT finished it. No distortion of lower symmetry was looked for, except any that an order of spins or orbitals brings, so the crystal may be unstable against one.", "The hull is built from a list of measured and predicted phases of these elements, in the same method. Most of those were relaxed by a learned potential and then loosely by DFT, which in a few left the potential's cell as it was.", "In our tests the cohesive energies of 22 transition metals missed by 0.4 eV per atom on average, and a compound carries its elements' errors in proportion.", "The states at the Fermi level are averaged over about 0.1 eV.", "The formation energy is relative to hcp Sc (ferromagnetic in r²SCAN, unlike the real metal; the moments lower that metal by about 40 meV per Sc atom), fcc Cu, fcc Ag and α-Ga.", "Our list of phases has no other structure of this formula, so none was compared."], "values": {"formation_energy_eV_per_atom": -0.278, "energy_above_hull_meV_per_atom": 71, "cohesive_energy_eV_per_atom": 3.67, "band_gap_eV": 0.0, "states_at_fermi_level_per_eV_per_atom": 0.45, "unenhanced_sommerfeld_coefficient_mJ_per_K2_per_mol_of_atoms": 1.06, "density_g_per_cm3": 7.49, "volume_Å3_per_atom": 15.5, "magnetic_order": "none", "dimensions_of_bonding": 3, "is_polar": false, "nearest_neighbours_Å": {"Cu–Ga": 2.45, "Cu–Ag": 2.83, "Sc–Ga": 2.89}, "neighbours": {"Sc": "6 Ga at 2.89 Å, 6 Cu at 2.91 Å and 2 Ag at 2.97 Å", "Cu": "5 Ga (3 at 2.45, 1 at 2.85 and 1 at 3.09 Å), 3 Ag at 2.83 Å and 3 Sc at 2.91 Å", "Ag": "6 Cu at 2.83 Å, 6 Ga at 2.85 Å and 2 Sc at 2.97 Å", "Ga": "5 Cu (3 at 2.45, 1 at 2.85 and 1 at 3.09 Å), 3 Ag at 2.85 Å and 3 Sc at 2.89 Å"}, "shortest_distances_of_other_pairs_Å": {"Cu–Cu": 3.73, "Ga–Ga": 3.8}, "lowest_mixture_of_other_formulas": [{"formula": "Sc2CuGa3", "space_group": "P3m1", "share_of_atoms": 0.5, "formation_energy_eV_per_atom": -0.629, "structure_is_by_analogy": true}, {"formula": "Cu3Ga", "space_group": "P6_3/mmc", "share_of_atoms": 0.333, "formation_energy_eV_per_atom": -0.105, "structure_is_from": "the Materials Project"}, {"formula": "Ag", "share_of_atoms": 0.167}], "energy_above_that_mixture_meV_per_atom": 71}, "structure": {"cell": {"a": 4.251, "c": 5.944}, "sites": [["Sc", "1a", 0, 0, 0], ["Cu", "2d", "1/3", "2/3", 0.2642], ["Ag", "1b", 0, 0, 0.5], ["Ga", "2d", "1/3", "2/3", 0.744]], "relaxed_in": "r²SCAN", "before_relaxation": {"source": "a calculated one from the Alexandria database", "space_group": "P-3m1", "cell": {"a": 4.275, "c": 6.094}, "sites": [["Sc", "1a", 0, 0, 0], ["Cu", "2d", "1/3", "2/3", 0.2605], ["Ag", "1b", 0, 0, 0.5], ["Ga", "2d", "1/3", "2/3", 0.7416]]}}, "notes_on_the_results": {"notes": ["No lower state came from starting with parallel or opposed spins."]}, "run_times": {"relaxation_and_ground_state": ["The learned potential PET-MAD, first guess at the structure, which DFT may not use (6 atoms): 16 s on 4 vCPUs (AMD EPYC).", "r²SCAN single point, 7 runs: from 7 s (6 atoms, 384 k-points, spin-polarised, light settings) to 18 s (12 atoms, 192 k-points, spin-polarised, light settings) on 4 vCPUs, summing to 75 s.", "r²SCAN single point, 2 runs (12 atoms, 192 k-points, spin-polarised, light settings): 10 to 12 s each on 16 vCPUs (AMD EPYC).", "r²SCAN relaxation (6 atoms, 525 k-points, 6 steps): 16 s on 4 vCPUs (Intel Xeon).", "r²SCAN single point with band energies (6 atoms, 486 k-points, bands at 284 k-points): 17 s on 4 vCPUs (Intel Xeon).", "Together these used 14 vCPU-minutes."]}}